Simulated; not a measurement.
{"formula": "Ag5VS4F2", "space_group": "Amm2", "property": "orbital make-up of the electronic states", "method": {"name": "r²SCAN, with Löwdin's projections of the states", "program": "our DFT code", "known_error": "In our tests on 61 crystals, our DFT code and VASP agreed within 0.05 eV on a centre and 1 point on a share nine times in ten, but another choice of orbitals often changes a share by 10 to 60% of itself, and typically moves a centre by 0.1 eV, or by 0.3 for an early metal's d and 0.7 for a metal's p."}, "notes": ["Our DFT code projects the states on free atoms' orbitals, made orthogonal by Löwdin's method, and our own script averages over energy, so counts and shares are approximate.", "A shell's centre is the mean energy of the middle 80% of its filled states, over all its element's atoms, and its marks are the means around their 10% and 90% points. Its count includes its share of the bonds, so a formally empty shell has one too.", "What a shell has below the lowest energy that is counted, as in the 2s bands of N, O and F, is left out, so its count can be short.", "Energies are from the valence-band top, and states are counted down to −12 eV. A shell may have gaps between its marks, so its centre is a mean and needn't be a level. Weight in a distant band can pull a mark far out, and the centre too.", "The shares of the highest filled and the lowest empty state are means over any states that are degenerate with them. Those within 0.3 eV can differ, since a flatter band nearby can outweigh that state.", "The rest of the states lies in shells that aren't named, such as most elements' outer s, or in no orbital, as between the atoms. Most metals' empty p shells aren't projected on, so their neighbours' counts and shares take in part of that weight.", "The remaining notes are on the crystal's structure and ground state.", "r²SCAN puts Cu's and Ag's filled d levels too high, so such a compound's gap is typically 0.6 to 1.1 eV too narrow, and can close."], "structure": {"cell": {"a": 6.913, "b": 11.184, "c": 5.92}, "sites": [["Ag", "2a", 0, 0, 0], ["Ag", "8f", 0.2535, 0.1921, 0.4691], ["V", "2b", 0.5, 0, 0.9067], ["S", "4c", 0.2475, 0, 0.6884], ["S", "4e", 0.5, 0.1558, 0.125], ["F", "4d", 0, 0.186, 0.1928]], "relaxed_in": "r²SCAN", "starting_structure": "a calculated one, made by putting other elements into a structure from the Materials Project or the Crystallography Open Database and relaxing it with the learned potential PET-OMat"}, "values": {"filled_shells": {"Ag 4d": {"electrons_per_atom": 9.8, "centre_eV": -2.99, "lower_mark_eV": -4.7, "upper_mark_eV": -1.4}, "V 3d": {"electrons_per_atom": 3.5, "centre_eV": -2.64, "lower_mark_eV": -4.7, "upper_mark_eV": -1.0}, "S 3p": {"electrons_per_atom": 4.7, "centre_eV": -3.27, "lower_mark_eV": -5.0, "upper_mark_eV": -0.7}, "F 2p": {"electrons_per_atom": 5.7, "centre_eV": -4.23, "lower_mark_eV": -5.2, "upper_mark_eV": -1.8}}, "shares_within_0.3_eV_of_the_valence_band_top_percent": {"S 3p": 61, "Ag 4d": 32, "V 3d": 3, "F 2p": 2, "the rest": 3}, "shares_within_0.3_eV_of_the_conduction_band_bottom_percent": {"V 3d": 69, "S 3p": 9, "Ag 4d": 3, "F 2p": 1, "the rest": 17}, "shares_of_the_highest_filled_state_percent": {"S 3p": 65, "Ag 4d": 30, "V 3d": 2, "F 2p": 1, "the rest": 3}, "shares_of_the_lowest_empty_state_percent": {"V 3d": 76, "S 3p": 2, "Ag 4d": 1, "F 2p": 1, "the rest": 20}}, "ground_state": {"method": "r²SCAN", "program": "our DFT code", "energy_above_hull_meV_per_atom": 197, "magnetic_order": "none"}, "run_times": {"this_property": ["Our DFT code, r²SCAN single point with density of states (12 atoms, 180 k-points, 968-point k-mesh for the density of states): 38 s on 16 vCPUs (AMD EPYC)."]}}